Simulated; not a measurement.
{"formula": "Ca3Lu4O9", "space_group": "R3", "property": "Seebeck coefficient against doping and temperature", "of": {"carriers": "holes"}, "method": {"name": "Boltzmann equation at a constant relaxation time, on HSE06's bands with spin–orbit coupling, as our own script fitted them to its levels and r²SCAN's", "program": "The DFT code and BoltzTraP2 26.3.1", "known_error": "In our only tests with gaps over 1 eV in r²SCAN, on three oxides and TiCoSb, whose gaps reach 2.2 eV, it fell short of all 14 measured coefficients, typically by a third."}, "notes": ["BoltzTraP2 interpolated the bands from 134 k-points that symmetry leaves distinct, and misses further points near the edges by about 1 meV.", "Each mass is that of one parabolic band with as many holes and the same conductivity or Seebeck coefficient.", "The values without an axis are for grains of all orientations side by side.", "While one sign of carrier conducts, the coefficient depends on how the relaxation time changes with energy, and not on its length. The second set of values has scattering in proportion to the density of states, which in doped crystals missed measurements by more, nearly always falling short, and sometimes had the wrong sign.", "Doping only moves the Fermi level in the static crystal's bands, which is crude at 10²¹ per cm³. Phonon drag and polarons are left out, and whether the crystal can be so doped or so heated isn't calculated.", "The remaining notes are on the crystal's structure and ground state.", "The gap in r²SCAN is typically 20 to 30% too narrow, by our tests."], "caution": "Some of these results are doubtful; see the notes after them.", "values": {"net_doping_per_cm3": [1e+18, 1e+19, 1e+20, 1e+21], "seebeck_coefficient_microvolt_per_K": {"300 K": [635, 438, 247, 102], "600 K": [749, 551, 354, 169], "900 K": [801, 603, 405, 211]}, "seebeck_coefficient_with_scattering_by_density_of_states_microvolt_per_K": {"300 K": [560, 362, 168, 3], "600 K": [670, 472, 275, 86], "900 K": [733, 534, 336, 143]}, "seebeck_coefficient_by_axis_microvolt_per_K": {"a": {"300 K": [702, 504, 313, 147], "600 K": [790, 592, 394, 200], "900 K": [824, 625, 427, 229]}, "c": {"300 K": [614, 417, 225, 72], "600 K": [725, 527, 330, 145], "900 K": [784, 586, 388, 196]}}, "conductivity_over_relaxation_time_1e18_per_ohm_m_s": {"300 K": [0.013, 0.12, 1.1, 7.0], "600 K": [0.0055, 0.055, 0.54, 4.3], "900 K": [0.0034, 0.034, 0.33, 2.9]}, "conductivity_over_relaxation_time_by_axis_1e18_per_ohm_m_s": {"a": {"300 K": [0.0045, 0.045, 0.45, 4.1], "600 K": [0.0031, 0.031, 0.31, 2.8], "900 K": [0.0022, 0.022, 0.22, 2.0]}, "c": {"300 K": [0.029, 0.28, 2.6, 13], "600 K": [0.01, 0.1, 1.0, 7.3], "900 K": [0.0057, 0.057, 0.56, 4.7]}}, "fermi_level_below_the_valence_band_top_eV": {"300 K": [-0.14, -0.08, -0.01, 0.07], "600 K": [-0.35, -0.23, -0.11, 0.02], "900 K": [-0.59, -0.41, -0.23, -0.05]}, "conductivity_mass_in_electron_masses": {"300 K": [2.2, 2.3, 2.4, 4.0], "600 K": [5.1, 5.1, 5.2, 6.6], "900 K": [8.4, 8.4, 8.5, 9.7]}, "seebeck_mass_in_electron_masses": {"300 K": [3.0, 3.0, 3.1, 3.7], "600 K": [3.6, 3.6, 3.6, 3.6], "900 K": [3.6, 3.6, 3.6, 3.5]}, "highest_power_factor_over_relaxation_time_1e10_W_per_m_K2_s": {"300 K": 8.5, "600 K": 12, "900 K": 13}, "doping_at_that_power_factor_per_cm3": {"300 K": 3e+20, "600 K": 8e+20, "900 K": 1e+21}, "seebeck_coefficient_at_that_power_factor_microvolt_per_K": {"300 K": 161, "600 K": 186, "900 K": 211}, "gap_of_these_bands_eV": 5.33}, "structure": {"cell": {"a": 5.705, "c": 24.493}, "sites": [["Ca", "3a", 0, 0, 0], ["Ca", "3a", 0, 0, 0.1749], ["Ca", "3a", 0, 0, 0.5614], ["Lu", "3a", 0, 0, 0.3054], ["Lu", "3a", 0, 0, 0.4308], ["Lu", "3a", 0, 0, 0.7431], ["Lu", "3a", 0, 0, 0.8702], ["O", "9b", 0.0246, 0.7167, 0.3701], ["O", "9b", 0.0585, 0.3444, 0.4793], ["O", "9b", 0.0575, 0.7159, 0.919]], "relaxed_in": "r²SCAN", "starting_structure": "a guess, made by putting other elements into another crystal's structure, and relaxing or resizing it with learned potentials"}, "ground_state": {"method": "r²SCAN", "program": "dft", "energy_above_hull_meV_per_atom": 96, "magnetic_order": "none"}, "notes_on_the_results": {"notes": ["The bands are r²SCAN's, corrected by a fit to HSE06's own levels at 47 k-points. Near the edges the fit misses a point that is left out of it by about 17 meV, on average.", "The bands have a gap of 5.33 eV, against a gap of 3.95 eV in r²SCAN with spin–orbit coupling.", "Within 0.3 eV of their top, the valence bands have maxima at Γ (one valley), at the zone-boundary point k = (0, 0, 1.5) (one valley, in one spin–orbit branch, 0.09 eV lower), at a point near k = (0, 0, 1.04) (2 valleys, in one spin–orbit branch, 0.14 eV lower), at the zone-boundary point k = (0, 0, 1.5) (one valley, in one spin–orbit branch, 0.16 eV lower) and further off at other points. Here k is in the reciprocal axes of the conventional cell. Near the valence band's top the fit misses one of HSE06's own levels by 85 meV, so a valley there may be only the fit's, and the holes' masses and coefficients may be well off. Valleys with a barrier of under 15 meV between them count as one. Where the coupling parts the spins, a valley that is named for a point may lie beside it.", "The highest power factor is sought among the dopings of 10¹⁷ to 10²¹ per cm³ that give the coefficient the carriers' own sign, and leave the Fermi level within 0.5 eV of the gap. At 900 K it is still rising at one of those limits."]}, "run_times": {"this_property": ["r²SCAN+SOC single point with band energies, 6 runs (16 atoms, 49 k-points): from 18 s (bands at 5 k-points) to 88 s (bands at 37 k-points) on 16 vCPUs, summing to 4.4 min.", "Gaussian-process model of a hybrid's correction to the bands, 4 runs: 1 to 2 s each on 4 vCPUs (AMD EPYC), summing to 6 s.", "HSE06+SOC single point with band energies, 6 runs (16 atoms, 25 k-points, light settings): from 2.4 min (bands at 6 k-points) to 4.8 min (bands at 9 k-points) on 32 vCPUs (Intel Xeon), summing to 21 min.", "BoltzTraP2, band interpolation and Boltzmann transport (16 atoms, 40 bands, 134 irreducible k-points): 12 s on 4 vCPUs (AMD EPYC).", "BoltzTraP2, band interpolation and search for valleys (16 atoms, 40 bands, 134 irreducible k-points): 4 s on 4 vCPUs (AMD EPYC).", "Together these used 12 vCPU-hours."]}}